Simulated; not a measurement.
{"formula": "BiIrBr6", "space_group": "C2", "property": "band gap", "method": {"name": "HSE06, without phonons or spin–orbit coupling, but for the values that name the coupling", "program": "dft", "known_error": "In our tests on nine compounds of Pd, Pt or Ir without moments, none an oxide, fluoride or chloride, HSE06 missed the measured gap by 0.3 eV on average, either way."}, "notes": ["If this gap lies between the filled and the empty d levels of Ir, excitations within that shell can absorb light far below it.", "HSE06's band edges were sought on its k-mesh, at points where the ground state's bands lie at or near their edges, and where its own levels pointed to a narrower gap. So a place that symmetry doesn't fix is usually taken from those bands, and is only rough.", "The change that spin–orbit coupling makes to the gap is from HSE06 made self-consistent with it.", "Coordinates of k are in the reciprocal axes of the conventional cell."], "values": {"band_gap_eV": 2.56, "gap_type": "indirect", "valence_top_at": "zone-boundary point k = (0, 0, 0.5)", "conduction_bottom_at": "zone-boundary point k = (0, 1, 0.5)", "least_direct_gap_eV": 2.75, "least_direct_gap_at": "near k = (0, 0.67, 0.5)", "band_gap_with_spin_orbit_eV": 2.13, "least_direct_gap_with_spin_orbit_eV": 2.2}, "structure": {"cell": {"a": 6.816, "b": 11.82, "c": 6.546, "beta": 109.99}, "sites": [["Bi", "2a", 0, 0, 0], ["Ir", "2a", 0, 0.3323, 0], ["Br", "4c", 0.2204, 0.3286, 0.7634], ["Br", "4c", 0.2301, 0.1874, 0.2487], ["Br", "4c", 0.2221, 0.4811, 0.2448]], "relaxed_in": "r²SCAN+rVV10", "starting_structure": "a calculated one from the Open Quantum Materials Database"}, "ground_state": {"method": "r²SCAN+rVV10", "program": "dft", "energy_above_hull_meV_per_atom": 34, "band_gap_eV": 1.7, "band_gap_with_spin_orbit_eV": 1.4, "magnetic_order": "none"}, "run_times": {"this_property": ["HSE06 single point with band energies, 2 runs (8 atoms): 16 s (20 k-points, bands at 5 k-points) and 23 s (36 k-points, bands at 8 k-points) on 16 vCPUs (Intel Xeon).", "HSE06+SOC single point with band energies (8 atoms, 20 k-points, bands at 5 k-points): 2.0 min on 16 vCPUs (Intel Xeon).", "Together these used 43 vCPU-minutes."]}}